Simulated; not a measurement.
{"formula": "Bi2W2O9", "space_group": "Pbcn", "property": "point defect", "of": {"defect": "Bi on W's site"}, "method": {"name": "HSE06 supercell at one k-point, with the atoms held where r²SCAN left them after a search in PBEsol, and corrected for its size", "program": "VASP 6.6.1, with our DFT code for the band gap and the permittivities, and pydefect 0.10.1 for the correction", "known_error": "This sort of defect wasn't checked systematically, but donors' levels deeper than 0.1 eV were 0.3 eV from measured ones on average, and anion vacancies' 0.5 eV; it binds localised holes less deeply than our study in r²SCAN, by up to 2 eV in the widest gaps."}, "notes": ["No charge more negative than −1 was calculated, so any level at which this Bi takes electrons into its own s shell is missing. Only the nearest neighbours are listed, so longer bonds may be left out.", "In such a compound of Bi and W, HSE06's gap may be too wide as well as too narrow, and the levels' depths err with it."], "caution": "Some of these results are doubtful; see the notes after them.", "structure": {"cell": {"a": 23.836, "b": 5.436, "c": 5.458}, "sites": [["Bi", "8d", 0.1963, 0.2282, 0.1342], ["W", "8d", 0.0764, 0.2543, 0.6666], ["O", "4c", 0, 0.6911, 0.25], ["O", "8d", 0.0655, 0.0424, 0.4254], ["O", "8d", 0.0879, 0.4694, 0.9937], ["O", "8d", 0.1515, 0.1809, 0.7268], ["O", "8d", 0.2498, 0.012, 0.4141]], "relaxed_in": "r²SCAN", "starting_structure": "a measured one from the Crystallography Open Database"}, "values": {"host_band_gap_eV": 3.57, "stable_charges": null, "transition_levels": [{"charges": "+2/-1", "above_valence_band_eV": null, "below_conduction_band_eV": null}]}, "ground_state": {"method": "r²SCAN", "program": "our DFT code", "energy_above_hull_meV_per_atom": 0, "magnetic_order": "none"}, "notes_on_the_results": {"notes": ["Charges from +3 to −1 were calculated, in a supercell of 208 atoms whose images lie 10.9 Å apart. There, at one mean-value k-point, away from Γ, VASP relaxed 16 defect structures with PBEsol, and then, with r²SCAN, the best at each charge that the defect held. A relaxation stops, often at its first step in the second functional, once it is predicted to gain under 4 meV more in the first or 8 meV in the second, and that gain is counted. One that runs out of steps may have up to 50 meV left. The size correction (after Kumagai and Oba) uses a static permittivity of 31 to 56 by axis. Of two sites it is on the one that is lowest at a charge of −1, by 0.01 eV in PBEsol. Its other charges were started only there, and on another site its levels may differ.", "VASP then ran HSE06 on four of the defect's structures and on the perfect cell, with the atoms held. Those are the states that were stable in r²SCAN or might become so, and the hybrid hasn't tested any other charge. The valence-band top is the perfect cell's highest level, moved by r²SCAN's step from its k-point to the true top, and the gap of 3.6 eV is HSE06's by our DFT code. These values leave out spin–orbit coupling, which narrows the ground state's gap by 0.09 eV.", "The study in r²SCAN has these doubts. The closed shell at a charge of +1 came out unstable beside a stable open one, from whose structure it wasn't started. So a lower form or spin of it may have been missed, and its energy and levels aren't settled. By this method a hole also traps itself in the perfect crystal, by 0.36 eV, so no more than the rest of its depth binds it to the defect. The hybrid ran only on its structures, so a level beside a charge of +1 isn't settled here either.", "As the Fermi level rises through the gap, the defect's charge seems to go from +2 to −1. (+2/−1) isn't settled, and came out 0.65 eV above the valence-band top and 2.92 eV below the conduction-band bottom. It takes more than one electron at once (negative U), and there the charge +1 lies 0.41 eV higher and 0 lies 0.09 eV higher.", "Counting from the valence-band top, the study from r²SCAN's energies, in the same gap, has (+2/0) at 0.45 eV; (0/−1) at 0.70 eV. That study's energy at a charge of 0 isn't plain r²SCAN's, whose self-interaction tends to spread a carrier. The trapped hole's energy is taken from its orbital, as calculated in the same structure without that carrier. Not all of that study's levels are settled.", "At a charge of −1, it has 6 O at 2.04 to 2.21 Å, where W had 6 O at 1.77 to 2.16 Å. At a charge of +2, with one unpaired electron and 93% of the atoms' spin on two O, it has 6 O at 1.99 to 2.38 Å, where W had 6 O at 1.77 to 2.16 Å, and lies 0.7 Å off the site, and one O atom has moved 1.1 Å off its site, and two O have formed a bond of 1.37 Å.", "At a charge of +2, HSE06 leaves a force of 1.3 eV/Å, net of any in the perfect cell, on an atom, so that state might gain up to some tenths of an eV by relaxing. With self-interaction taken out, the study in r²SCAN traps a hole 0.70 eV from the valence-band top, at a charge of 0. Methods can differ by half an eV or more on such a carrier, even on one structure.", "The remaining notes are on the crystal's structure and ground state.", "The crystal's relaxation began in space group Pna2_1 with 52 atoms in the primitive cell, and ended within 0.03 Å of the higher symmetry of space group Pbcn.", "Without spin–orbit coupling, a wide gap in r²SCAN of an oxide of Bi is typically within about 10% of the measured edge of absorption."]}, "run_times": {"this_property": ["Our DFT code, r²SCAN single point (52 atoms, 18 k-points): 45 s on 4 vCPUs (AMD EPYC).", "Our DFT code, r²SCAN single point (52 atoms, 50 k-points): 35 s on 16 vCPUs (AMD EPYC).", "Our DFT code, HSE06 single point with band energies (52 atoms, 18 k-points, bands at 4 k-points): 6.8 min on 32 vCPUs (AMD EPYC).", "Our DFT code, r²SCAN single point with band energies (52 atoms, 30 k-points, bands at 4 k-points): 36 s on 16 vCPUs (AMD EPYC).", "Our DFT code, r²SCAN DFPT Γ-point phonons, permittivity and Born charges with their ground state (52 atoms, 24 k-points, further k-points of its own for the field's response): 12 min on 16 vCPUs (AMD EPYC).", "pydefect, finite-size charge corrections, 28 runs: 2 to 12 s each on 4 vCPUs, summing to 1.9 min.", "Its runs, timed or not, include those on the perfect crystal, and the semilocal search for the defect's structures."]}}